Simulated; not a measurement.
{"formula": "Ag2SiTe3", "space_group": "Cmc2_1", "property": "Seebeck coefficient against doping and temperature", "of": {"carriers": "holes"}, "method": {"name": "Boltzmann equation at a constant relaxation time, on r²SCAN's bands with spin–orbit coupling and without rVV10", "program": "The DFT code and BoltzTraP2 26.3.1", "known_error": "In our tests on 18 doped crystals with gaps under 1 eV in r²SCAN, it missed 76 measured coefficients by 24 μV/K in the median, and nine in ten by under 100."}, "notes": ["BoltzTraP2 interpolated the bands from 233 k-points that symmetry leaves distinct, and misses further points near the edges by about 2 meV.", "Each mass is that of one parabolic band with as many holes and the same conductivity or Seebeck coefficient. Those are of the holes alone, and count the undoped crystal's own among them.", "The values without an axis are for grains of all orientations side by side.", "While one sign of carrier conducts, the coefficient depends on how the relaxation time changes with energy, and not on its length. The second set of values has scattering in proportion to the density of states, which in doped crystals missed measurements by more, nearly always falling short, and sometimes had the wrong sign.", "Doping only moves the Fermi level in the static crystal's bands, which is crude at 10²¹ per cm³. Phonon drag and polarons are left out, and whether the crystal can be so doped or so heated isn't calculated.", "The remaining notes are on the crystal's structure and ground state.", "r²SCAN+rVV10 puts Cu's and Ag's filled d levels too high, so such a compound's gap is typically 0.6 to 1.1 eV too narrow, and can close."], "caution": "Some of these results are doubtful; see the notes after them.", "values": {"net_doping_per_cm3": [1e+18, 1e+19, 1e+20, 1e+21], "seebeck_coefficient_microvolt_per_K": {"300 K": [448, 263, 130, 41], "600 K": [592, 399, 220, 76], "900 K": [243, 448, 273, 105]}, "seebeck_coefficient_with_scattering_by_density_of_states_microvolt_per_K": {"300 K": [330, 147, 32, 31], "600 K": [466, 277, 111, 42], "900 K": [39, 331, 176, 54]}, "seebeck_coefficient_by_axis_microvolt_per_K": {"a": {"300 K": [522, 328, 153, 27], "600 K": [612, 418, 225, 60], "900 K": [131, 441, 270, 95]}, "b": {"300 K": [468, 283, 144, 51], "600 K": [614, 420, 238, 85], "900 K": [295, 466, 287, 109]}, "c": {"300 K": [424, 239, 113, 41], "600 K": [574, 380, 207, 77], "900 K": [268, 440, 266, 107]}}, "conductivity_over_relaxation_time_1e18_per_ohm_m_s": {"300 K": [0.062, 0.58, 4.3, 26], "600 K": [0.04, 0.39, 3.5, 24], "900 K": [0.077, 0.31, 2.9, 22]}, "conductivity_over_relaxation_time_by_axis_1e18_per_ohm_m_s": {"a": {"300 K": [0.025, 0.26, 2.8, 16], "600 K": [0.024, 0.24, 2.3, 15], "900 K": [0.055, 0.2, 1.9, 13]}, "b": {"300 K": [0.042, 0.4, 3.4, 26], "600 K": [0.032, 0.32, 3.0, 24], "900 K": [0.065, 0.28, 2.6, 22]}, "c": {"300 K": [0.12, 1.1, 6.7, 36], "600 K": [0.063, 0.62, 5.2, 34], "900 K": [0.11, 0.47, 4.2, 31]}}, "undoped_seebeck_coefficient_microvolt_per_K": {"600 K": -37, "900 K": 33}, "undoped_seebeck_coefficient_with_scattering_by_density_of_states_microvolt_per_K": {"600 K": -341, "900 K": -130}, "undoped_seebeck_coefficient_by_axis_microvolt_per_K": {"a": {"600 K": -222, "900 K": -94}, "b": {"600 K": 8, "900 K": 93}, "c": {"600 K": 36, "900 K": 68}}, "undoped_conductivity_over_relaxation_time_1e18_per_ohm_m_s": {"600 K": 0.0028, "900 K": 0.069}, "undoped_conductivity_over_relaxation_time_by_axis_1e18_per_ohm_m_s": {"a": {"600 K": 0.0022, "900 K": 0.053}, "b": {"600 K": 0.0022, "900 K": 0.057}, "c": {"600 K": 0.0041, "900 K": 0.098}}, "undoped_carriers_of_each_sign_per_cm3": {"600 K": 3.4e+16, "900 K": 1.2e+18}, "fermi_level_below_the_valence_band_top_eV": {"300 K": [-0.06, 0.0, 0.08, 0.25], "600 K": [-0.21, -0.09, 0.04, 0.24], "900 K": [-0.35, -0.21, -0.03, 0.22]}, "conductivity_mass_in_electron_masses": {"300 K": [0.45, 0.49, 0.65, 1.1], "600 K": [0.71, 0.72, 0.8, 1.2], "900 K": [0.91, 0.92, 0.97, 1.3]}, "seebeck_mass_in_electron_masses": {"300 K": [0.7, 0.75, 1.1, 1.4], "600 K": [1.1, 1.1, 1.2, 1.3], "900 K": [1.2, 1.2, 1.3, 1.3]}, "highest_power_factor_over_relaxation_time_1e10_W_per_m_K2_s": {"300 K": 8.0, "600 K": 20, "900 K": 29}, "doping_at_that_power_factor_per_cm3": {"300 K": 2e+20, "600 K": 3e+20, "900 K": 4e+20}, "seebeck_coefficient_at_that_power_factor_microvolt_per_K": {"300 K": 96, "600 K": 147, "900 K": 166}, "with_a_coefficient_of_at_least_100_microvolt_per_K": {"highest_power_factor_over_relaxation_time_1e10_W_per_m_K2_s": {"300 K": 8.0}, "doping_at_that_power_factor_per_cm3": {"300 K": 2e+20}, "seebeck_coefficient_at_that_power_factor_microvolt_per_K": {"300 K": 100}}, "gap_of_these_bands_eV": 0.76}, "structure": {"cell": {"a": 13.09, "b": 7.636, "c": 7.179}, "sites": [["Ag", "8b", 0.159, 0.1581, 0], ["Si", "4a", 0, 0.3399, 0.472], ["Te", "4a", 0, 0.3473, 0.8393], ["Te", "8b", 0.1593, 0.186, 0.3817]], "relaxed_in": "r²SCAN+rVV10", "starting_structure": "a calculated one from the Alexandria database"}, "ground_state": {"method": "r²SCAN+rVV10", "program": "dft", "energy_above_hull_meV_per_atom": 22, "magnetic_order": "none"}, "notes_on_the_results": {"notes": ["The undoped crystal's own electrons and holes change the coefficient by 10 μV/K or more up to 10¹⁹ per cm³ at 900 K, and the second set's often at heavier doping and lower temperature too. Those values hang on the gap, and on giving electrons and holes the same relaxation time. r²SCAN usually makes a gap too narrow. HSE06 gives these bands a gap of 1.12 eV.", "The bands have a gap of 0.76 eV, against a gap of 0.87 eV without spin–orbit coupling.", "Within 0.3 eV of their top, the valence bands have maxima at Γ (one valley), at a point near k = (0.98, 0.25, 0) (2 valleys, in one spin–orbit branch, 0.04 eV lower), at Γ (one valley, 0.11 eV lower) and at a point near k = (1, 0.23, 0) (2 valleys, in one spin–orbit branch, 0.12 eV lower). Here k is in the reciprocal axes of the conventional cell. Valleys with a barrier of under 15 meV between them count as one. Where the coupling parts the spins, a valley that is named for a point may lie beside it.", "The undoped values hang on the gap, and the coefficient above all on the assumption that electrons and holes have the same relaxation time. At 900 K the two sets disagree even in its sign, so the bands alone don't settle it. At 600 K they hold only for a perfect crystal, since a real one's defects can outnumber so few carriers. At 300 K the gap is too wide for the sums to give them.", "The highest power factor is sought among the dopings of 10¹⁷ to 10²¹ per cm³ that give the coefficient the carriers' own sign, and leave the Fermi level within 0.5 eV of the gap. At 300 K its coefficient is under 100 μV/K in size, so the carriers' own conduction of heat would leave a poor thermoelectric.", "The remaining notes are on the crystal's structure and ground state.", "Another structure of this formula, one built by analogy with a form of Ag₂SiS₃, in space group P2_1/c, lies 7 meV per atom below the crystal."]}, "run_times": {"this_property": ["r²SCAN single point, 2 runs (12 atoms): 13 s (36 k-points) and 26 s (120 k-points) on 4 vCPUs (AMD EPYC).", "r²SCAN single point with band energies (12 atoms, 72 k-points, bands at 76 k-points): 19 s on 16 vCPUs (AMD EPYC).", "r²SCAN single point with band energies, 2 runs (12 atoms, 72 k-points): 18 s (bands at 7 k-points) and 19 s (bands at 11 k-points) on 4 vCPUs (AMD EPYC).", "r²SCAN+SOC single point with band energies, 4 runs (12 atoms, 60 k-points): from 32 s (bands at 35 k-points) to 1.7 min (bands at 128 k-points) on 16 vCPUs (AMD EPYC), summing to 4.0 min.", "BoltzTraP2, band interpolation and Boltzmann transport (12 atoms, 18 bands, 233 irreducible k-points): 10 s on 4 vCPUs (Intel Xeon).", "BoltzTraP2, band interpolation and search for valleys (12 atoms, 18 bands, 233 irreducible k-points): 8 s on 4 vCPUs (Intel Xeon).", "Together these used 75 vCPU-minutes."]}}